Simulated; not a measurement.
{"formula": "MnSb2S4", "space_group": "C2/m", "property": "lattice thermal conductivity", "of": {"temperature_K": 300}, "method": {"name": "the phonons' Boltzmann equation with three-phonon, four-phonon and isotope scattering but none by spins, and wave-like tunnelling between branches, on forces from r²SCAN+rVV10", "program": "The DFT code, phono3py 4.13 and FourPhonon 1.3, with our own scripts for the force constants", "known_error": "In our test of r²SCAN+rVV10 near 300 K on 14 crystals of layers or chains, and none of molecules, it was typically a factor of 1.4 from the measured value, and mostly too high. None of those was a metal or a magnet, or held hydrogen."}, "notes": ["The crystal is taken as perfectly ordered, and any mixing of its elements on one kind of site, as in a solid solution, would usually lower the conductivity, and greatly if their masses differ widely.", "The conductivity is a mean over directions, for the perfect lattice as it is at 0 K, whether or not that survives to this temperature.", "The force constants were fitted to the forces in 50 randomly displaced supercells, with Born charges found by perturbation theory with PBEsol+U, on the crystal as relaxed in that, with a U of 3.9 eV on Mn.", "The strongest bonds set the cubic forces' share, which says little of a loosely held atom.", "The carriers' medians are weighted by the heat that each mode carries, and that of the free path needn't be the product of the other two. These medians follow whichever modes still carry the heat, so more scattering can raise them.", "Branches are counted from the lowest at each wavevector.", "The phonons' mesh has 450 wavevectors, and a listed mode's share of the heat is that of all its equivalent wavevectors together. The modes nearest Γ also stand for the longer waves that the mesh misses, so their shares, and those of the lowest frequencies, depend on the mesh.", "Tunnelling between branches is in the conductivity, and is left out of the shares of the heat and of the medians.", "The grains' walls are taken to scatter every phonon.", "An element's sites are numbered in the order in which the structure lists them.", "The heat capacity and the diffusivity too are the vibrations' alone.", "Wavevectors q are in the reciprocal axes of the conventional cell.", "The values leave out spin–orbit coupling.", "The remaining notes are on the crystal's structure and ground state.", "A non-collinear magnetic order, of which none was calculated, may be lower.", "Without a U, the gap in r²SCAN+rVV10 of a compound with moments on an open d shell can be several times too narrow.", "r²SCAN+rVV10 can choose the wrong magnetic order, or give one to a crystal that really has none."], "caution": "Some of these results are doubtful; see the notes after them.", "values": {"conductivity_W_per_m_K": 2.0, "conductivity_by_axis_W_per_m_K": {"a": null, "b": 3.6, "c": null}, "principal_conductivities_W_per_m_K": [null, null, 3.6], "isotopically_pure_conductivity_W_per_m_K": 2.0, "conductivity_in_100_nm_grains_W_per_m_K": 1.6, "frequency_below_which_heat_is_carried_in_100_nm_grains_cm-1": {"50%": 44, "90%": 147}, "percent_of_heat_by_the_lowest_three_branches_in_100_nm_grains": 43, "lattice_thermal_diffusivity_mm2_per_s": 1.2, "isochoric_heat_capacity_MJ_per_m3_K": 1.65, "heat_carriers": {"median_free_path_nm": 17, "median_speed_km_per_s": 1.9, "median_lifetime_ps": 8.3, "percent_of_heat_capacity_that_carries_half_the_heat": 1.6}, "frequency_below_which_heat_is_carried_cm-1": {"50%": 37, "90%": 120}, "percent_of_heat_by_frequency_cm-1": {"0 to 20": 19, "20 to 40": 37, "40 to 60": 18, "60 to 80": 7, "80 to 100": 5, "100 to 120": 4, "120 to 140": 2, "140 to 160": 2, "160 to 180": 1, "180 to 200": 2, "over 200": 4}, "percent_of_heat_by_branch": {"1": 21, "2": 14, "3": 13, "4": 14, "5": 8, "6": 6, "7 to 42": 25}, "modes_that_carry_the_most_heat": [{"branch": 3, "at": "q = (0, 1/15, 0)", "equivalent_wavevectors": 2, "frequency_cm-1": 27, "speed_km_per_s": 4.5, "lifetime_ps": 23, "percent_of_heat": 2.5}, {"branch": 4, "at": "q = (1/5, 0, 0)", "equivalent_wavevectors": 2, "frequency_cm-1": 19, "speed_km_per_s": 3.2, "lifetime_ps": 42, "percent_of_heat": 2.4}, {"branch": 4, "at": "q = (1/5, 0, −1/3)", "equivalent_wavevectors": 2, "frequency_cm-1": 25, "speed_km_per_s": 3.1, "lifetime_ps": 29, "percent_of_heat": 2.0}, {"branch": 2, "at": "q = (1/5, 1/15, 0)", "equivalent_wavevectors": 4, "frequency_cm-1": 17, "speed_km_per_s": 2.1, "lifetime_ps": 39, "percent_of_heat": 1.6}, {"branch": 3, "at": "q = (0, 0, 1/3)", "equivalent_wavevectors": 2, "frequency_cm-1": 15, "speed_km_per_s": 1.8, "lifetime_ps": 61, "percent_of_heat": 1.5}, {"branch": 1, "at": "q = (1/5, 1/15, 0)", "equivalent_wavevectors": 4, "frequency_cm-1": 13, "speed_km_per_s": 1.9, "lifetime_ps": 43, "percent_of_heat": 1.4}, {"branch": 5, "at": "q = (1/5, 1/15, −1/3)", "equivalent_wavevectors": 4, "frequency_cm-1": 37, "speed_km_per_s": 3.8, "lifetime_ps": 8.6, "percent_of_heat": 1.4}, {"branch": 1, "at": "q = (1/5, 0, 0)", "equivalent_wavevectors": 2, "frequency_cm-1": 10, "speed_km_per_s": 1.8, "lifetime_ps": 81, "percent_of_heat": 1.4}], "heat_capacity_weighted_anharmonic_linewidth_percent_of_frequency": 4.5, "cubic_forces_at_classical_thermal_displacements_percent_of_harmonic": 19, "four_phonon_percent_of_heat_carrying_phonons_scattering": 7, "tunnelling_percent_of_conductivity": 14}, "structure": {"cell": {"a": 12.557, "b": 3.802, "c": 15.062, "beta": 113.94}, "sites": [["Mn", "2a", 0, 0, 0], ["Mn", "2c", 0, 0, 0.5], ["Sb", "4i", 0.2312, 0, 0.3736], ["Sb", "4i", 0.3546, 0, 0.1306], ["S", "4i", 0.0069, 0, 0.1674], ["S", "4i", 0.1608, 0, 0.6724], ["S", "4i", 0.3441, 0, 0.9623], ["S", "4i", 0.3876, 0, 0.5412]], "relaxed_in": "r²SCAN+rVV10", "starting_structure": "a calculated one from the Materials Project"}, "ground_state": {"method": "r²SCAN+rVV10", "program": "dft", "energy_above_hull_meV_per_atom": 2, "magnetic_order": "antiferromagnetic"}, "notes_on_the_results": {"notes": ["The direction of the lowest principal value lies 5° from the normal to a and b.", "The lowest value by direction isn't settled, since much of it is tunnelling between modes, which this method overestimates across weakly bound layers or chains. So only the highest counts as a value.", "The forces are those of the antiferromagnetic state that was calculated, at 0 K. Its spins then have less symmetry than the crystal, so the fit averages the force constants over their domains, and misses the harmonic forces by 0.5%. Heat that the spins carry is left out, and so is their scattering of phonons. That scattering would lower the lattice's part, above all where the spins are disordered. In our test at 300 K, MnF₂, MnO and MnTe, and NiO and Fe₂O₃ with a U, came out at 0.7 to 1.4 times their measured conductivities, but Cr₂O₃ at 3.4 times.", "The conductivity would be 7% higher without four-phonon scattering, and 3% lower in the relaxation-time approximation.", "Our own correction for the longest sound waves, which phono3py's mesh samples poorly, gives 9% of the conductivity.", "Tunnelling isn't calculated again for the mean values without four-phonon scattering, with one isotope of each element and in grains, but is held at 0.27 W/(m K).", "By the fitted force constants, the lowest optical mode at Γ is 11 cm⁻¹, moving the atoms mostly along b, with 58% of its kinetic energy on Sb (31% on Sb2 and 27% on Sb1), 29% on S and 13% on Mn; and the lowest mode of the waves that double the cell, at q = (0, 0, 1/2), is 7 cm⁻¹, moving the atoms mostly along b, with 60% of its kinetic energy on Sb (59% on Sb2), 28% on S (14% on S1 and 14% on S3) and 12% on Mn (12% on Mn1). Under 40 cm⁻¹ the fit can be off by tens of cm⁻¹, and can hide a weak instability.", "At 300 K its phonons are strongly damped. Heat then also shifts their frequencies, which is left out, and can change the value by a third or more.", "The fitted force constants give no imaginary phonon.", "Its harmonic spectrum, by frozen waves, leaves it unsettled whether any mode is imaginary."]}, "run_times": {"this_property": ["Drawing of randomly displaced supercells: 2 s on 4 vCPUs (Intel Xeon).", "r²SCAN+rVV10 single point, 54 runs (spin-polarised): from 23 s (84 atoms, 2 k-points) to 2.9 min (140 atoms, 2×2×2 k-mesh) on 16 vCPUs (AMD EPYC), summing to 60 min.", "PBEsol+U single point (28 atoms, 18 k-points, spin-polarised): 12 s on 16 vCPUs (AMD EPYC).", "PBEsol+U relaxation, 2 runs (28 atoms, spin-polarised): 28 s (18 k-points, 9 steps) and 34 s (72 k-points, 2 steps) on 16 vCPUs (AMD EPYC).", "PBEsol+U single point with band energies, 4 runs (28 atoms, 72 k-points, spin-polarised): from 39 s (bands at 15 k-points) to 76 s (bands at 98 k-points) on 16 vCPUs, summing to 3.8 min.", "PBEsol+U DFPT permittivity and Born charges with their ground state (28 atoms, 40 k-points, 256-point k-mesh for the field's response in a reduced basis, spin-polarised): 23 min on 32 vCPUs (Intel Xeon).", "phono3py and FourPhonon, phonon Boltzmann transport with three-phonon scattering and randomly sampled four-phonon processes, after a fit of force constants to given forces (14 atoms, 450 three-phonon q-points): 4.4 min on 16 vCPUs (Intel Xeon).", "Together these used 31 vCPU-hours."]}}